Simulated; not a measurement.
{"formula": "RbTl2TcBr8", "space_group": "P2/m", "property": "electric field gradients and quadrupole couplings", "method": {"name": "r²SCAN+rVV10", "program": "dft", "known_error": "In our tests on 74 crystals, none a known magnet or with a U, 83 quadrupole couplings lay typically 10% from the measured ones, but small ones can be far off, and in four salts with nearly degenerate d orbitals Fe's Mössbauer splittings were mostly 1.6 to 3 times too large."}, "notes": ["The gradients are for atoms at rest. Vzz is the tensor's principal value of largest size. A coupling is the size of eQVzz/h, for the isotope's tabulated quadrupole moment Q (Stone, IAEA, INDC(NDS)-0833, 2021). A site's number counts its element's sites in the structure's order.", "Spin–orbit coupling is left out, which can move the gradients at and beside Tl. In our tests it moved some heavy elements' by next to nothing, and Bi's in Bi₂Se₃ by over half.", "We haven't compared a gradient at Tl with measurement, so the known error doesn't cover it.", "The gradients are those of the magnetic state, whose order, uneven filling of the orbitals or slight distortion can give a site a gradient or an asymmetry that the structure's symmetry forbids. Where it makes a site's atoms differ, the largest is given. An NQR line leaves out the hyperfine field of that order, which would split it.", "The remaining notes are on the crystal's structure and ground state.", "Without a U, the gap in r²SCAN+rVV10 of a compound with moments on an open d shell can be several times too narrow.", "r²SCAN+rVV10 can choose the wrong magnetic order, or give one to a crystal that really has none."], "caution": "The crystal's structure or ground state is in some doubt; see the notes after the results.", "structure": {"cell": {"a": 6.219, "b": 9.536, "c": 7.29, "beta": 113.97}, "sites": [["Rb", "1a", 0, 0, 0], ["Tl", "2k", 0, 0.2434, 0.5], ["Tc", "1b", 0, 0.5, 0], ["Br", "2m", 0.3155, 0, 0.6957], ["Br", "2n", 0.2312, 0.5, 0.7901], ["Br", "4o", 0.2653, 0.3129, 0.2226]], "relaxed_in": "r²SCAN+rVV10", "starting_structure": "a calculated one from the Alexandria database"}, "values": {"sites": {"Rb": {"Vzz_1e21_V_per_m2": 2.42, "asymmetry": 0.03, "isotope": "87Rb", "quadrupole_coupling_size_MHz": 7.8, "highest_NQR_line_MHz": 3.9}, "Tl": {"Vzz_1e21_V_per_m2": -9.87, "asymmetry": 0.17}, "Tc": {"Vzz_1e21_V_per_m2": -2.23, "asymmetry": 0.32, "isotope": "99Tc", "quadrupole_coupling_size_MHz": 6.97, "highest_NQR_line_MHz": 1.15}, "Br1": {"Vzz_1e21_V_per_m2": 25.4, "asymmetry": 0.17, "Vzz_axis": "along b", "isotope": "79Br", "quadrupole_coupling_size_MHz": 189, "highest_NQR_line_MHz": 95.1}, "Br2": {"Vzz_1e21_V_per_m2": 23.8, "asymmetry": 0.48, "Vzz_axis": "towards a neighbouring Tc", "isotope": "79Br", "quadrupole_coupling_size_MHz": 177, "highest_NQR_line_MHz": 92.0}, "Br3": {"Vzz_1e21_V_per_m2": 28.2, "asymmetry": 0.47, "Vzz_axis": "towards a neighbouring Tc", "isotope": "79Br", "quadrupole_coupling_size_MHz": 211, "highest_NQR_line_MHz": 109}}}, "ground_state": {"method": "r²SCAN+rVV10", "program": "dft", "energy_above_hull_meV_per_atom": 103, "magnetic_order": "antiferromagnetic", "kind_of_order_is_decided_in_this_method": false}, "notes_on_the_results": {"notes": ["By Löwdin's projections, Br1's p orbital along the axis of Vzz holds 1.63 electrons, and the two across it 1.89 each on average; Br2's p orbital along the axis of Vzz holds 1.62 electrons, and the two across it 1.80 each on average; Br3's p orbital along the axis of Vzz holds 1.61 electrons, and the two across it 1.86 each on average. These counts move charge from anions to cations, so they compare only between sites with like neighbours, and to about 0.03 electron. In our tests such counts followed large changes of a gradient, but not always those of about 10%.", "The remaining notes are on the crystal's structure and ground state.", "The crystal's strongest bonds, judged by their lengths, formed layers before its relaxation, and now form a three-dimensional network.", "The magnetic order is undecided, since the lowest states are too close to rank with confidence."]}, "run_times": {"this_property": ["r²SCAN+rVV10 single point with electric field gradients, 2 runs (24 atoms, spin-polarised): 92 s (126 k-points) and 2.3 min (270 k-points) on 16 vCPUs (Intel Xeon).", "r²SCAN+rVV10 single point (24 atoms, 128 k-points, spin-polarised): 2.8 min on 16 vCPUs (Intel Xeon).", "Together these used 1.8 vCPU-hours."]}}